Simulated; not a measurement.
{"formula": "Ba5Sb4", "space_group": "Cmce", "property": "spin–orbit splittings at the band edges", "method": {"name": "r²SCAN with spin–orbit coupling", "program": "dft", "known_error": "In our tests on 11 semiconductors with no atom heavier than tellurium, r²SCAN's split-off energies were typically 5% under the measured ones (in Carrier and Wei, arXiv:cond-mat/0403409), while its gaps are usually too narrow, and its spin splittings have had only one test against measurement (Sakano et al., arXiv:1205.3005)."}, "notes": ["The bands, and so the gap, were made self-consistent with spin–orbit coupling, with no atom moved.", "The crystal has an inversion, which with time reversal keeps every level twofold, so no band's spins are split.", "Coordinates of k are in the reciprocal axes of the conventional cell."], "caution": "The crystal's structure or ground state is in some doubt; see the notes after the results.", "structure": {"cell": {"a": 17.788, "b": 9.055, "c": 9.102}, "sites": [["Ba", "4a", 0, 0, 0], ["Ba", "16g", 0.1462, 0.1697, 0.3342], ["Sb", "8d", 0.1987, 0, 0], ["Sb", "8f", 0, 0.1129, 0.6127]], "relaxed_in": "r²SCAN+rVV10", "starting_structure": "a measured one from the Crystallography Open Database"}, "values": {"r²SCAN_gap_without_the_coupling_eV": 0.48, "r²SCAN_gap_with_the_coupling_eV": 0.45, "valence_top_at": "Γ", "conduction_bottom_at": "near k = (0, 0, 0.44)", "valence_spin_splitting_meV": 0, "valence_spin_splitting_coefficient_α_eV_Å": 0, "conduction_spin_splitting_meV": 0, "conduction_spin_splitting_coefficient_α_eV_Å": 0}, "ground_state": {"method": "r²SCAN+rVV10", "program": "dft", "energy_above_hull_meV_per_atom": 0, "magnetic_order": "none"}, "notes_on_the_results": {"notes": ["Without the coupling, neither edge is a threefold level that lies clear of the other bands, so no split-off energy is given.", "The remaining notes are on the crystal's structure and ground state.", "In r²SCAN+rVV10, a gap as narrow as this crystal's is often half the real one, or less."]}, "run_times": {"this_property": ["r²SCAN single point, 2 runs (18 atoms): 23 s (3×3×3 k-mesh) and 34 s (72 k-points) on 4 vCPUs (Intel Xeon).", "r²SCAN single point with band energies, 2 runs (18 atoms, 36 k-points): 17 s (bands at 52 k-points) and 17 s (bands at 46 k-points) on 16 vCPUs (AMD EPYC).", "r²SCAN single point with band energies, 2 runs (18 atoms, 36 k-points): 26 s (bands at 7 k-points) and 2.1 min (bands at 33 k-points) on 4 vCPUs (Intel Xeon).", "r²SCAN+SOC single point with band energies (18 atoms, 3×3×3 k-mesh, with a search for the band edges over many further k-points): 39 s on 16 vCPUs (AMD EPYC).", "Together these used 33 vCPU-minutes."]}}